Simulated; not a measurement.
{"formula": "K2Si2O5", "space_group": "Cc", "property": "point defect", "of": {"defect": "Ba on K's site", "site": ["K", "4a", 0, 0.015, 0]}, "method": {"name": "r²SCAN supercell at one k-point, searched from several starting structures in PBEsol, relaxed in VASP, given its energies by single points in our DFT code, corrected for its size, and set against HSE06's band edges", "program": "VASP 6.6.1 for the supercells' structures, with our DFT code for their energies, our DFT code for the band edges and the permittivity, and pydefect 0.10.1 for the correction", "known_error": "Twenty donors' levels were 0.15 eV from measured ones on average, but the seven deeper than 0.1 eV were 0.4 off and the worst 1.4; formation energies were 0.5 eV off for Schottky and Frenkel pairs, nearly all in halides, and a like calculation of neutral oxygen vacancies was 0.8 eV off. All those tests but the oxygen vacancies' had VASP's energies for the supercells, and not our DFT code's. The cells weren't relaxed again in our DFT code, which would usually change the energies only slightly."}, "notes": ["The remaining notes are on the crystal's structure and ground state.", "The gap in r²SCAN is typically 20 to 30% too narrow, by our tests."], "caution": "Some of these results are doubtful; see the notes after them.", "structure": {"cell": {"a": 16.445, "b": 11.258, "c": 9.958, "beta": 116.19}, "sites": [["K", "4a", 0, 0.015, 0], ["K", "4a", 0.0221, 0.2366, 0.7626], ["K", "4a", 0.0611, 0.4768, 0.9441], ["K", "4a", 0.1587, 0.2236, 0.6012], ["K", "4a", 0.3106, 0.2318, -0.0035], ["K", "4a", 0.363, 0.2413, 0.4082], ["Si", "4a", 0.1046, 0.2713, 0.2158], ["Si", "4a", 0.2007, 0.0269, 0.3541], ["Si", "4a", 0.2205, 0.4839, 0.8026], ["Si", "4a", 0.3284, 0.0175, 0.7001], ["Si", "4a", 0.3416, 0.4823, 0.6433], ["Si", "4a", 0.446, 0.2525, 0.8028], ["O", "4a", 0.0404, 0.298, 0.3023], ["O", "4a", 0.047, 0.2432, 0.0455], ["O", "4a", 0.1199, 0.058, 0.7625], ["O", "4a", 0.1614, 0.3804, 0.8191], ["O", "4a", 0.1658, 0.3915, 0.2402], ["O", "4a", 0.1791, 0.1705, 0.3202], ["O", "4a", 0.2374, 0.015, 0.5372], ["O", "4a", 0.2557, 0.4411, 0.677], ["O", "4a", 0.2907, 0.0039, 0.828], ["O", "4a", 0.3086, 0.4815, 0.4605], ["O", "4a", 0.3647, 0.1558, 0.7126], ["O", "4a", 0.3818, 0.3959, 0.22], ["O", "4a", 0.4004, 0.0818, 0.2235], ["O", "4a", 0.4155, 0.3716, 0.6954], ["O", "4a", 0.4641, 0.2762, 0.9689]], "relaxed_in": "r²SCAN", "starting_structure": "a measured one from the Crystallography Open Database"}, "values": {"host_band_gap_eV": 6.17, "stable_charges": [1, 0], "further_charges_may_be_stable": true, "transition_levels": [{"charges": "+1/0", "above_valence_band_eV": null, "below_conduction_band_eV": null}], "formation_energy_with_fermi_level_at_valence_band_top_eV": {"+1": -4.0, "0": null, "-1": 8.29}, "formation_energy_with_fermi_level_in_mid_gap_eV": -0.91, "growth_for_these_energies": {"favours_the_defect": "most", "chemical_potentials_from_elements_at_0_K_eV": {"Ba": -2.19, "K": -0.62}, "in_equilibrium_with": ["elemental Si", "solid BaSiO₃ from the Materials Project", "solid K₄BaSi₃O₉ from the Materials Project"]}}, "ground_state": {"method": "r²SCAN", "program": "our DFT code", "energy_above_hull_meV_per_atom": 0, "magnetic_order": "none"}, "notes_on_the_results": {"notes": ["Charges from +1 to −1 were calculated, in a supercell of 54 atoms whose images lie 10.0 Å apart. There, at one mean-value k-point, away from Γ, VASP relaxed 13 defect structures with PBEsol, and then, with r²SCAN, the best at each charge that the defect held. A relaxation stops, often at its first step in the second functional, once it is predicted to gain under 4 meV more in the first or 8 meV in the second, and that gain is counted. One that runs out of steps may have up to 50 meV left. The size correction (after Kumagai and Oba) uses a static permittivity of 5.5 to 7.3 by axis. Of three sites it is on the one that is lowest at a charge of +1, by 0.52 and 0.52 eV in PBEsol. Its other charges were started only there, and on another site its levels may differ. Of the six sites that K has, only three were calculated.", "Aligned by the mean electrostatic potential, HSE06's valence-band top lies 0.81 eV below r²SCAN's, and its conduction-band bottom 0.27 eV above r²SCAN's, whose gap is 5.09 eV with the supercell's settings. Unless it is said below, a deep level stays put while those edges move, so its depth changes by that edge's shift.", "The formation energies and levels are from single points in our DFT code with r²SCAN, at the same k-point, on the structures that VASP relaxed: the perfect cell's and the defect's at charges of +1 and −1. The elements' energies are our DFT code's too, as the chemical potentials are. The structures, the spins, the orbitals that decide which states count, the trapped electron's binding and the band masses are VASP's. So are r²SCAN's own gap and band edges above.", "The level (+1/0) isn't settled: at a charge of 0, the search for a trapped electron found only one that has at most a quarter of its orbital on any one atom, and whose depth this method can't give. Such a carrier can still be a small polaron that one atom shares with its neighbours. By r²SCAN or r²SCAN+rVV10, with the self-interaction taken out, most that we examined had over two thirds of their orbital on seven atoms. Whatever that state's energy, the charges +1 and −1 cross 6.14 eV above the valence-band top and 0.03 eV below the conduction-band bottom, so the donor level is at least that deep. It isn't known whether the defect can turn negative.", "At a charge of +1, it has 6 O at 2.61 to 3.08 Å, where K had 7 O at 2.62 to 3.16 Å (of which 2 O are now 3.23 to 3.39 Å away), and lies 0.3 Å off the site.", "At a charge of −1 it or the atoms near it can rearrange, but the best such structure that was found misses being stable by 0.14 eV where it comes nearest: it has 7 O at 2.60 to 3.16 Å, where K had 7 O at 2.62 to 3.16 Å (of which 2 O are now 3.58 to 3.72 Å away), and lies 0.7 Å off the site, and 3 O atoms have moved 0.5 to 0.7 Å off their sites.", "At a charge of −1 the extra electrons spread widely from each of the search's usual starting structures that settled in PBEsol, whose conduction band lies too low. So four distorted starting structures were relaxed again at a k-point where that band lies 0.67 eV higher. The lowest structure that kept those electrons localised was relaxed in r²SCAN at the usual k-point, and kept them there too.", "These further numbers aren't settled. At a charge of 0 the search for a trapped electron found one that is bound by 0.56 eV, but only 19% of it lies on its leading atom. The distortion that traps the electron costs 2.38 eV, so that its light would peak at 3.23 eV.", "These numbers aren't settled, and are only for information. With the Fermi level at the valence-band top, the formation energy came out at 1.98 eV or less at a charge of 0. A bound isn't a run's energy, but that of the next charge with a weakly bound carrier added.", "O₂ is taken as no richer than at 1000 K and 1 bar, and all else is at 0 K. With the Fermi level less than 4.00 eV above the valence-band top its energy is below zero, so it would form until it had pushed the Fermi level back.", "Only the nearest neighbours are listed, so longer bonds may be left out. HSE06 often makes so wide a gap too narrow, by a few tenths of an eV or, in the widest, by over 2 eV, so levels may lie further from one edge or both than is given, and one just inside the true gap may be missed. The edges' error also passes into the formation energies of charged states, and of those with a shallow or localised carrier.", "Another form of this crystal is 4 meV per atom lower, so this one may be unstable to a distortion that this supercell can't hold."]}, "run_times": {"this_property": ["Our DFT code, r²SCAN single point (54 atoms, 12 k-points): 25 s on 16 vCPUs (Intel Xeon).", "Our DFT code, HSE06 single point (54 atoms, 9 k-points): 2.9 min on 32 vCPUs (Intel Xeon).", "Our DFT code, r²SCAN single point with band energies (54 atoms, 3×3×3 k-mesh, bands at 4 k-points): 20 s on 16 vCPUs (Intel Xeon).", "Our DFT code, r²SCAN DFPT Γ-point phonons, permittivity and Born charges with their ground state (54 atoms, 12 k-points, further k-points of its own for the field's response): 6.5 min on 16 vCPUs (Intel Xeon).", "pydefect, finite-size charge corrections, 17 runs: 2 to 3 s each on 4 vCPUs, summing to 37 s.", "Our DFT code, r²SCAN single point, 3 runs (54 atoms, 1 k-point): from 17 s to 31 s (charged cell) on 4 vCPUs (Intel Xeon), summing to 74 s.", "Its runs, timed or not, include those on the perfect crystal, and any on an element, but not those behind its hull of competing phases."]}}